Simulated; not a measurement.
{"formula": "ZnMnSnO4", "space_group": "P4_122", "property": "band gap", "method": {"name": "HSE06, without phonons or spin–orbit coupling, but for the values that name the coupling", "program": "dft", "known_error": "In our tests on eight chalcogenides of divalent manganese, HSE06 missed the measured gap by 0.3 eV on average, and was about 1 eV too narrow in the one oxide."}, "notes": ["Excitations within a partly filled d shell can absorb light far below this gap.", "That is with the moments along c, and is only an estimate, since a magnet's band edges may be other states in the two methods.", "The remaining notes are on the crystal's structure and ground state.", "r²SCAN+U can choose the wrong magnetic order, or give one to a crystal that really has none."], "values": {"band_gap_eV": 2.63, "gap_type": "direct", "valence_top_at": "Γ", "conduction_bottom_at": "Γ", "least_direct_gap_eV": 2.63, "band_gap_with_spin_orbit_eV": 2.63, "sizes_of_the_largest_moments_within_atomic_spheres_μB": {"Mn": 4.1}}, "structure": {"cell": {"a": 6.229, "c": 8.743}, "sites": [["Zn", "4a", 0, 0.2292, 0], ["Mn", "4c", 0.2506, 0.2506, 0.375], ["Sn", "4b", 0.5, 0.2383, 0], ["O", "8d", 0.0204, 0.2562, 0.7585], ["O", "8d", 0.259, 0.4763, 0.987]], "relaxed_in": "r²SCAN+U (U = 1.7 eV on Mn)", "starting_structure": "a calculated one from the Open Quantum Materials Database"}, "ground_state": {"method": "r²SCAN+U", "program": "dft", "energy_above_hull_meV_per_atom": 0, "band_gap_eV": 1.68, "band_gap_with_spin_orbit_eV": 1.68, "magnetic_order": "antiferromagnetic"}, "notes_on_the_results": {"notes": ["Spin–orbit coupling doesn't change the gap in r²SCAN+U on this structure, and so is taken not to change HSE06's."]}, "run_times": {"this_property": ["HSE06 single point (28 atoms, 32 k-points, spin-polarised): 1.9 min on 16 vCPUs (AMD EPYC)."]}}